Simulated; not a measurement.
{"material": "amorphous Al₇₄Si₂₆ oxide", "nominal_atomic_percent": {"Al": 28.14, "O": 61.98, "Si": 9.89}, "how_its_cells_were_made": "The learned potential PET-MAD-S 1.6 cooled 6 melts of about 100 atoms (starting temperature 3900 to 4200 K) at 85 to 93 K/ps, with its pressure corrected to DFT's, to 45% of their starting temperature, and then to 300 K in a few ps. VASP, in r²SCAN+rVV10 without spin, then relaxed each glass's atoms and volume at 0 K. Springs kept the hot anions from pairing. So fast a quench leaves more disorder than a real glass has, and the composition may really crystallise or unmix.", "cell": "Number 1 of 6. One cell's values scatter about the glass's.", "atoms_in_the_cell": {"Al": 28, "O": 62, "Si": 10}, "structure": {"method": "A learned potential's quench, last relaxed in r²SCAN+rVV10 by our DFT code.", "cubic_cell_side_angstrom": 10.296, "positions_angstrom": {"Al": [[7.61, 4.34, 9.18], [9.61, 5.82, 7.89], [6.54, 9.83, 8.0], [5.01, 5.87, 5.2], [9.98, 0.21, 4.55], [2.49, 2.94, 7.51], [5.02, 8.5, 0.1], [4.8, 4.88, 8.3], [9.67, 9.25, 8.52], [6.28, 2.39, 1.51], [1.62, 7.0, 1.41], [9.99, 3.26, 5.79], [7.6, 0.22, 10.23], [5.04, 2.85, 4.31], [1.07, 0.6, 7.2], [4.34, 10.24, 2.66], [4.22, 7.95, 7.27], [1.57, 4.29, 10.29], [9.09, 5.93, 0.74], [7.52, 7.8, 6.54], [9.66, 8.94, 1.51], [3.5, 4.33, 1.99], [8.2, 2.28, 3.94], [2.5, 9.42, 9.86], [7.69, 6.85, 3.39], [5.69, 2.16, 8.38], [1.1, 8.17, 6.65], [7.14, 4.42, 6.25]], "O": [[2.71, 0.11, 3.31], [2.72, 1.23, 6.94], [9.05, 9.44, 10.21], [10.05, 7.57, 7.73], [5.29, 2.33, 10.15], [9.11, 3.65, 8.35], [4.18, 3.2, 8.05], [10.15, 5.03, 6.24], [4.51, 1.36, 5.01], [5.23, 4.46, 1.72], [9.89, 0.81, 8.23], [3.03, 0.85, 9.81], [4.0, 8.58, 8.95], [8.17, 9.18, 7.52], [10.13, 7.2, 1.31], [7.17, 1.13, 8.75], [6.04, 5.23, 9.66], [5.24, 0.7, 7.38], [1.23, 9.57, 0.99], [0.53, 9.8, 5.92], [9.11, 5.98, 3.86], [2.45, 7.19, 7.38], [1.33, 9.45, 8.31], [8.22, 3.32, 5.45], [6.56, 3.75, 7.83], [7.51, 5.99, 1.63], [0.74, 7.28, 5.2], [1.09, 4.79, 4.1], [5.18, 7.05, 1.01], [4.54, 1.59, 1.95], [2.56, 4.0, 6.14], [3.42, 5.99, 4.56], [7.29, 0.97, 1.42], [2.07, 7.55, 10.07], [0.89, 5.54, 8.96], [0.64, 2.44, 7.02], [9.74, 2.01, 0.02], [2.21, 5.37, 1.39], [2.12, 7.88, 2.77], [5.77, 9.65, 3.47], [5.94, 8.42, 7.03], [9.09, 2.82, 2.58], [6.43, 9.26, 9.74], [8.05, 8.55, 2.46], [2.88, 3.15, 0.81], [5.58, 4.16, 5.4], [6.21, 6.4, 4.13], [8.18, 0.43, 4.2], [8.56, 5.87, 9.38], [3.59, 9.23, 6.16], [3.47, 3.63, 3.64], [10.09, 1.93, 4.66], [4.84, 6.15, 6.99], [7.83, 6.02, 6.79], [7.63, 3.49, 0.51], [0.12, 9.64, 3.08], [1.41, 3.01, 9.06], [3.96, 9.4, 1.15], [10.11, 4.42, 0.8], [3.33, 5.38, 9.18], [6.5, 2.63, 3.33], [7.76, 8.29, 4.83]], "Si": [[9.15, 3.08, 1.05], [5.99, 5.7, 0.96], [10.13, 2.39, 8.71], [0.09, 5.91, 4.81], [2.21, 6.5, 8.83], [2.6, 4.63, 4.7], [3.82, 1.85, 0.45], [1.72, 9.42, 2.58], [4.03, 0.48, 6.27], [7.32, 9.42, 3.7]]}}, "density": {"method": "The volume that VASP's r²SCAN+rVV10 gave after the learned potential's quench.", "known_error": "It was 4% from the measured density (root mean square) in 45 oxide glasses and dense films.", "g_per_cm3": 3.09}, "thermal_conductivity": {"method": "Calculated by the harmonic theory of Allen and Feldman, in r²SCAN+rVV10 without spin, by our plane-wave PAW DFT code. That relaxed the cell's atoms again at its volume, to 0.003 eV/Å, and found its force constants by perturbation theory, at 500 eV and Γ. They were interpolated to 4×4×4 wavevectors, with the long-ranged forces of the Born charges. A mode's diffusivity sums its couplings to the others by the heat flux, and we gave that sum's delta function a Gaussian's standard deviation of 1.6 meV, which is four spacings of the lower half of the modes. The modes have Bose–Einstein statistics, and the structure is frozen at every temperature. Anharmonicity, the long free paths of sound waves, any electrons' heat and a film's interfaces are left out.", "known_error": "It usually reads low, and it failed its check on films. For about 55 bulk oxide glasses at room temperature, it gave a median 0.8 of the measured value, and 0.65 to 1.1 for eight in ten. About a quarter of those were measured as diffusivities, which we multiplied by our own heat capacities. For 19 oxide and nitride films the median was 0.8 too, but that range was 0.5 to 1.6, and it predicted the changes between one laboratory's films no better than assuming none. In–Zn and In–Ga–Zn oxides read 0.45 to 0.75, and no oxide of Hf or Zr could be checked. Other temperatures are nearly unchecked, and the cold values can be much lower still, as Si₃N₄'s was at 100 K.", "at_300_k_w_per_m_k": 1.32, "along_x_y_and_z_at_300_k_w_per_m_k": [1.49, 1.34, 1.13], "by_temperature_w_per_m_k": {"100 K": 0.502, "150 K": 0.797, "200 K": 1.02, "250 K": 1.19, "300 K": 1.32, "400 K": 1.48, "500 K": 1.58, "600 K": 1.64}}, "dielectric_response": {"method": "Perturbation theory in r²SCAN+rVV10 by our DFT code, on a shifted 2×2×2 mesh, with the ions' part from the harmonic modes at Γ. One soft mode can dominate that part in a cell.", "known_error": "These weren't themselves checked against measurements. In 356 oxide cells both constants were a median 2% above those of a method in VASP, whose static constant erred by about 25% against measured oxides. That one was 1.6 to 1.8 times too high for five of nine films with much La or Zr, and only 0.4 to 0.6 of the four highest measured constants, those of Nb₂O₅, SrTa₂O₆, LaLuO₃ and a bismuth borate.", "electronic_dielectric_constant": 2.73, "static_dielectric_constant": 7.79, "mean_born_charges_e": {"Al": 2.83, "O": -1.79, "Si": 3.17}}, "run_times": ["r²SCAN+rVV10 relaxation, perturbation theory with a field and Allen–Feldman sums in our DFT code (100 atoms): 335 s on 16 vCPUs (AMD EPYC)."]}